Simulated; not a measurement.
{"formula": "MgZn2Ga8", "space_group": "C2/m", "property": "electric field gradients and quadrupole couplings", "method": {"name": "r²SCAN", "program": "dft", "known_error": "In our tests on 74 crystals, 83 quadrupole couplings of various elements lay typically 10% from the measured ones, and within 25% four times in five, though small ones can be far off."}, "notes": ["The gradients are for atoms at rest. Vzz is the tensor's principal value of largest size. A coupling is the size of eQVzz/h, for the isotope's tabulated quadrupole moment Q (Stone, IAEA, INDC(NDS)-0833, 2021). A site's number counts its element's sites in the structure's order."], "caution": "Some of these results are doubtful; see the notes after them.", "values": {"sites": {"Mg": {"Vzz_1e21_V_per_m2": -0.47, "asymmetry": 0.93, "isotope": "25Mg", "quadrupole_coupling_size_MHz": 2.28, "highest_NQR_line_MHz": 0.609}, "Zn": {"Vzz_1e21_V_per_m2": 1.54, "asymmetry": 0.21, "isotope": "67Zn", "quadrupole_coupling_size_MHz": 4.53, "highest_NQR_line_MHz": 1.35}, "Ga1": {"Vzz_1e21_V_per_m2": 1.4, "asymmetry": 0.79, "Vzz_axis": "at 78° to its shortest bond (to Zn)", "isotope": "69Ga", "quadrupole_coupling_size_MHz": 5.81, "highest_NQR_line_MHz": 3.19}, "Ga2": {"Vzz_1e21_V_per_m2": -3.89, "asymmetry": 0.95, "Vzz_axis": "along its bonds to Ga and Mg", "isotope": "69Ga", "quadrupole_coupling_size_MHz": 16.1, "highest_NQR_line_MHz": 9.17}, "Ga3": {"Vzz_1e21_V_per_m2": 2.36, "asymmetry": 0.44, "Vzz_axis": "towards a neighbouring Zn", "isotope": "69Ga", "quadrupole_coupling_size_MHz": 9.75, "highest_NQR_line_MHz": 5.03}, "Ga4": {"Vzz_1e21_V_per_m2": 0.72, "asymmetry": 0.81, "Vzz_axis": "at 67° to its shortest bond (to Ga)", "isotope": "69Ga", "quadrupole_coupling_size_MHz": 2.97, "highest_NQR_line_MHz": 1.64}}}, "structure": {"cell": {"a": 15.042, "b": 3.881, "c": 6.699, "beta": 102.98}, "sites": [["Mg", "2a", 0, 0, 0], ["Zn", "4i", 0.2801, 0, 0.3892], ["Ga", "4i", 0.0992, 0, 0.421], ["Ga", "4i", 0.1774, 0, 0.8792], ["Ga", "4i", 0.3487, 0, 0.8319], ["Ga", "4i", 0.4518, 0, 0.2999]], "relaxed_in": "r²SCAN", "starting_structure": "a calculated one from the Alexandria database"}, "ground_state": {"method": "r²SCAN", "program": "dft", "energy_above_hull_meV_per_atom": 110, "magnetic_order": "none"}, "notes_on_the_results": {"notes": ["At Ga1, a coarser mesh of k-points changes the gradient by 9%.", "At Ga4, a coarser mesh of k-points changes the gradient by 22%.", "By Löwdin's projections, Ga1's p orbital along the axis of Vzz holds 0.69 electrons, and the two across it 0.76 each on average; Ga2's p orbital along the axis of Vzz holds 0.78 electrons, and the two across it 0.66 each on average; Ga3's p orbital along the axis of Vzz holds 0.76 electrons, and the two across it 0.74 each on average. These counts move charge from anions to cations, so they compare only between sites with like neighbours, and to about 0.03 electron. In our tests an imbalance of under 0.2 electron followed the gradient poorly.", "At Mg and Zn, a coarser mesh of k-points may change the gradient by up to a quarter, or by 0.04 × 10²¹ V/m² where it is small.", "Where the asymmetry is near 1, Vzz's sign and axis say little."]}, "run_times": {"this_property": ["r²SCAN single point with electric field gradients, 2 runs (11 atoms): 15 s (540 k-points) and 23 s (1,080 k-points) on 16 vCPUs (AMD EPYC).", "r²SCAN single point (11 atoms, 540 k-points): 21 s on 16 vCPUs (AMD EPYC).", "Together these used 16 vCPU-minutes."]}}